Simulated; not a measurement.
{"formula": "Eu3Fe5O12", "space_group": "Ia-3d", "property": "a calculation that gave no result", "of": "relaxed structure and ground state", "method": {"name": "rev-vdW-DF2", "program": "VASP 6.6.1", "in_general": "The crystal is relaxed with density functional theory in VASP, a plane-wave PAW code, using rev-vdW-DF2, a nonlocal van der Waals functional, with spin. DFT starts from a learned potential's guess (PET-MAD or PET-OMat) where that lies near the starting structure, and from the starting structure too where the guess goes far. A few collinear magnetic orders are tried wherever a moment survives, and the relaxation keeps the starting symmetry unless such an order lowers it. All this is at 0 K, for perfectly ordered crystals, without zero-point energy, spin–orbit coupling or a Hubbard U. VASP gives the energies, forces and stresses, and our own optimiser moves the atoms and the cell, with the stress corrected for the finite cutoff."}, "notes": ["Its times may leave out other runs that it had begun."], "structure": {"relaxed_in": null, "starting_structure": "a measured one from the Crystallography Open Database", "before_relaxation": {"space_group": "Ia-3d", "cell": {"a": 12.497}, "sites": [["Eu", "24c", 0.125, 0, 0.25], ["Fe", "16a", 0, 0, 0], ["Fe", "24d", 0.375, 0, 0.25], ["O", "96h", 0.0278, 0.0555, 0.6485]]}}, "notes_on_the_results": {"notes": ["It was stopped before it finished."]}, "run_times": {"this_calculation": ["The learned potential PET-OMat, first guess at the structure, which DFT may not use (80 atoms): 8 s on 4 vCPUs (AMD EPYC).", "VASP, rev-vdW-DF2 single point (80 atoms, 2×2×2 k-mesh, spin-polarised, light settings): 7.8 h on 32 vCPUs (Intel Xeon).", "The learned potential PET-OMat, finite-difference Hessian to precondition DFT's relaxation (80 atoms): 19 s on 4 vCPUs (AMD EPYC).", "VASP, rev-vdW-DF2 relaxation, unfinished (80 atoms, 3×3×3 k-mesh, spin-polarised): 5.0 h on 32 vCPUs (AMD EPYC).", "Together these used 409 vCPU-hours."]}}